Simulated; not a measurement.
{"formula": "CaRe3(OH)3S4·3H2O", "space_group": "P-3", "property": "Bader charges", "method": {"name": "r²SCAN+rVV10, with Bader's analysis of the density", "program": "our DFT code", "known_error": "In our tests on over 100 crystals, our DFT code's and VASP's mean charges of an element differed by 0.01 e in the median, and by about 0.3 e at most, in perchlorates, where our DFT code's match a calculation with all the electrons."}, "notes": ["Sites are numbered by element in the order of the structure's list, and are given only where an element's atoms differ by 0.05 e or more.", "A Bader charge is not an oxidation state: in a salt it's usually smaller, and in an alloy it also counts how the atoms share the space.", "Our own script averages the atoms' charges, and gives any maximum of the density on a bond between two like atoms of a non-metal or metalloid to those atoms.", "The values leave out spin–orbit coupling.", "The remaining notes are on the crystal's structure and ground state.", "The gap in r²SCAN+rVV10 is typically 20 to 30% too narrow, by our tests.", "With spin–orbit coupling a gap in r²SCAN+rVV10 is usually too narrow, so it needn't be nearer the real one than the gap without."], "caution": "The crystal's structure or ground state is in some doubt; see the notes after the results.", "values": {"mean_charges_e": {"Ca": 1.66, "Re": 1.13, "O": -1.27, "H": 0.61, "S": -0.73}, "charges_of_unlike_sites_e": {"H1": 0.57, "H2": 0.61, "H3": 0.64}, "mean_basin_volumes_Å3": {"Ca": 12.2, "Re": 12.8, "O": 17.0, "H": 2.0, "S": 26.0}}, "structure": {"cell": {"a": 8.273, "c": 9.294}, "sites": [["Ca", "2d", "1/3", "2/3", 0.1157], ["Re", "6g", 0.0537, 0.2007, 0.3866], ["O", "6g", 0.1021, 0.4255, 0.2528], ["O", "6g", 0.1326, 0.7293, 0.9716], ["H", "6g", 0.0507, 0.4906, 0.3067], ["H", "6g", 0.136, 0.3262, 0.9621], ["H", "6g", 0.0626, 0.6769, 0.8805], ["S", "2c", 0, 0, 0.1831], ["S", "6g", 0.1025, 0.3763, 0.6043]], "relaxed_in": "r²SCAN+rVV10", "starting_structure": "a calculated one from the Materials Project"}, "ground_state": {"method": "r²SCAN+rVV10", "program": "our DFT code", "energy_above_hull_meV_per_atom": 0, "magnetic_order": "none"}, "notes_on_the_results": {"notes": ["The remaining notes are on the crystal's structure and ground state.", "The crystal's relaxation moved far from the starting structure."]}, "run_times": {"this_property": ["Our DFT code, r²SCAN+rVV10 single point with Bader charges (46 atoms, 81 k-points): 29 s on 16 vCPUs (AMD EPYC)."]}}